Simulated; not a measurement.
{"formula": "HfZrO4", "space_group": "I4_1/a", "property": "surface energy and band edges", "of": {"face": "(1 1 4)", "termination": "4 O, with HfZr at 0.23 Å beneath it as cut"}, "method": {"name": "r²SCAN on a slab, with HSE06 for the band edges that are marked so", "program": "dft", "known_error": "In our tests on ten faces, ionisation energies were on average 0.4 eV off in HSE06 and 0.8 in r²SCAN, and up to 1.1 and 1.7 too low (MgO), and seven faces' affinities 0.3 and 0.4 eV off on average, and up to 0.9 and 1.2; the surface energy is untested."}, "notes": ["The band edges are the crystal's own, and leave out the face's states in the gap.", "The cut breaks 12.6 Hf–O (2.06 to 2.39 Å) and 12.6 Zr–O (2.07 to 2.39 Å) bonds per nm², for the two new faces together.", "The slab is bare and stoichiometric. A learned potential (PET-OMat) chose its cut and starting positions, from which r²SCAN relaxed it, with its middle held. A reconstruction may have been missed.", "The values leave out spin–orbit coupling.", "The remaining notes are on the crystal's structure and ground state.", "The gap in r²SCAN is typically 20 to 30% too narrow, by our tests."], "caution": "Some of these results are doubtful; see the notes after them.", "values": {"surface_energy_J_per_m2": 1.26, "ionisation_energy_eV": 8.27, "electron_affinity_eV": 3.4, "ionisation_energy_hse06_eV": 9.0, "electron_affinity_hse06_eV": 3.02, "gap_at_face_eV": 3.82, "filled_surface_states_above_valence_top_eV": 1.05, "tensile_surface_stress_averaged_over_directions_N_per_m": 4.2, "outer_atoms_move_out_from_slab_middle_A": {"O": {"least": -0.19, "greatest": 0.71}}}, "structure": {"origin_choice": 2, "cell": {"a": 5.076, "c": 10.43}, "sites": [["Hf", "4a", 0, 0.25, 0.125], ["Zr", "4b", 0, 0.25, 0.625], ["O", "16f", 0.2486, -0.0012, 0.7768]], "relaxed_in": "r²SCAN", "starting_structure": "a calculated one from the Materials Project", "slab": {"atoms": 96, "thickness_A": 16.9, "surface_cell": {"a": 7.18, "b": 9.57, "gamma": 68.0}}}, "ground_state": {"method": "r²SCAN", "program": "dft", "energy_above_hull_meV_per_atom": 38, "magnetic_order": "none"}, "notes_on_the_results": {"notes": ["Relaxing forms new Hf–O bonds of 2.02 Å in place of severed ones.", "It moves O atoms by up to 3.0 Å, so the values are of a face that has rearranged, and may no longer end as it was cut.", "Another cut of this face gives 1.26 J/m²."]}, "run_times": {"this_property": ["The learned potential PET-OMat, first guess at the structure, which DFT may not use (12 atoms): 9 s on 4 vCPUs (AMD EPYC).", "The learned potential PET-OMat, screening and relaxations of candidate slabs, 3 runs (at most 128 atoms): from 65 s (1 face) to 8.2 min (13 faces) on 16 vCPUs (AMD EPYC), summing to 11 min.", "r²SCAN relaxation in a fixed cell, 8 runs (cell with vacuum): from 17 s (24 atoms, 16 k-points, 5 steps) to 61 s (96 atoms, 6 k-points, 8 steps) on 16 vCPUs (AMD EPYC), summing to 5.1 min.", "r²SCAN single point, 8 runs (cell with vacuum): from 11 s (60 atoms, 4 k-points) to 38 s (96 atoms, 9 k-points) on 16 vCPUs (AMD EPYC), summing to 3.0 min.", "r²SCAN single point, 6 runs: from 8 s (12 atoms, 108 k-points) to 33 s (36 atoms, 16 k-points, cell with vacuum) on 4 vCPUs (AMD EPYC), summing to 95 s.", "r²SCAN single point with band energies, 4 runs (cell with vacuum): from 28 s (36 atoms, 16 k-points, bands at 38 k-points) to 91 s (96 atoms, 9 k-points, bands at 17 k-points) on 16 vCPUs (AMD EPYC), summing to 4.3 min.", "r²SCAN single point with band energies (12 atoms, 4×4×4 k-mesh, bands at 1 k-point): 6 s on 4 vCPUs (AMD EPYC).", "HSE06 single point with band energies (12 atoms, 4×4×4 k-mesh, bands at 1 k-point): 11 s on 16 vCPUs (AMD EPYC).", "HSE06 single point, 3 runs (cell with vacuum): from 25 s (24 atoms, 9 k-points) to 82 s (60 atoms, 4 k-points) on 16 vCPUs (AMD EPYC), summing to 3.0 min.", "Together these used 7.2 vCPU-hours.", "These runs were for 4 cuts of its faces together."]}}